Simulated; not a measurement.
{"formula": "PtSn", "space_group": "P6_3/mmc", "property": "surface energy and work function", "of": {"face": "(1 0 -1 0)", "termination": "Sn, with 2 Pt at 1.19 Å beneath it as cut"}, "method": {"name": "r²SCAN on a slab", "program": "dft", "known_error": "In our r²SCAN tests, work functions were 0.2 eV too low on average and up to 0.7 (37 faces of 16 crystals), and five elements' mean surface energies within 21% of measurement; compounds' are untested."}, "notes": ["The surface stress is rough: in our test on one face of a metal, it went from 0.8 to 1.9 N/m with the mesh and the thickness.", "The cut breaks 17.7 Pt–Sn (2.75 Å) bonds per nm², for the two new faces together.", "The slab is bare and stoichiometric. A learned potential (PET-OMat) chose its cut and starting positions, from which r²SCAN relaxed it. A reconstruction may have been missed, and no other thickness was tried.", "The values leave out spin–orbit coupling."], "structure": {"cell": {"a": 4.138, "c": 5.475}, "sites": [["Pt", "2a", 0, 0, 0], ["Sn", "2c", "1/3", "2/3", 0.25]], "relaxed_in": "r²SCAN", "starting_structure": "a measured one from the Crystallography Open Database", "slab": {"atoms": 16, "thickness_A": 14.3, "surface_cell": {"a": 4.14, "b": 5.47, "gamma": 90.0}}}, "values": {"surface_energy_J_per_m2": 1.03, "work_function_eV": 4.45, "tensile_surface_stress_averaged_over_directions_N_per_m": -0.7, "outer_atoms_move_out_from_slab_middle_A": {"Sn": -0.17}}, "ground_state": {"method": "r²SCAN", "program": "dft", "energy_above_hull_meV_per_atom": 0, "magnetic_order": "none"}, "run_times": {"this_property": ["The learned potential PET-OMat, first guess at the structure, which DFT may not use (4 atoms): 8 s on 4 vCPUs (AMD EPYC).", "The learned potential PET-OMat, screening and relaxations of candidate slabs, 3 runs (at most 112 atoms): from 23 s (1 face) to 2.1 min (13 faces) on 16 vCPUs (AMD EPYC), summing to 3.1 min.", "r²SCAN relaxation in a fixed cell, 6 runs (cell with vacuum): from 40 s (16 atoms, 63 k-points, 5 steps) to 5.9 min (40 atoms, 30 k-points, 5 steps) on 16 vCPUs, summing to 18 min.", "r²SCAN single point, 7 runs: from 16 s (8 atoms, 1,344 k-points) to 2.1 min (40 atoms, 56 k-points, cell with vacuum) on 16 vCPUs, summing to 7.3 min.", "r²SCAN single point, 4 runs: from 8 s (4 atoms, 2,352 k-points) to 63 s (4 atoms, 2,464 k-points) on 4 vCPUs (AMD EPYC), summing to 2.4 min.", "Together these used 7.9 vCPU-hours.", "These runs were for 6 cuts of its faces together."]}}